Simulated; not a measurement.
{"formula": "CuB2O4", "space_group": "I-42d", "property": "relaxed structure and ground state", "method": {"name": "BLYP", "program": "dft", "in_general": "The crystal is relaxed with density functional theory in a plane-wave PAW code, using BLYP, a GGA functional, with spin. DFT starts from a learned potential's guess (PET-MAD or PET-OMat) where that lies near the starting structure, and from the starting structure too where the guess goes far. A few collinear magnetic orders are tried wherever a moment survives, and the relaxation keeps the starting symmetry unless such an order lowers it. All this is at 0 K, for perfectly ordered crystals, without zero-point energy, spin–orbit coupling, a Hubbard U or long-range dispersion forces."}, "structure": {"cell": {"a": 11.679, "c": 5.745}, "sites": [["Cu", "4a", 0, 0, 0], ["Cu", "8d", 0.4184, 0.25, 0.125], ["B", "8d", 1.0003, 0.25, 0.125], ["B", "16e", 0.1474, 0.6856, 0.4472], ["O", "8d", 0.2523, 0.25, 0.125], ["O", "8d", 0.5849, 0.25, 0.125], ["O", "16e", 0.0689, 0.6608, 0.2473], ["O", "16e", 0.0745, 0.1871, 0.2944]], "relaxed_in": "BLYP", "starting_structure": "a measured one from the Crystallography Open Database", "before_relaxation": {"space_group": "I-42d", "cell": {"a": 11.484, "c": 5.62}, "sites": [["Cu", "4a", 0, 0, 0], ["Cu", "8d", 0.4185, 0.25, 0.125], ["B", "8d", 0.9989, 0.25, 0.125], ["B", "16e", 0.1484, 0.6838, 0.4492], ["O", "8d", 0.2528, 0.25, 0.125], ["O", "8d", 0.5827, 0.25, 0.125], ["O", "16e", 0.0708, 0.659, 0.2481], ["O", "16e", 0.0745, 0.189, 0.2956]]}}, "values": {"volume_Å3_per_atom": 9.33, "density_g_per_cm3": 3.79, "formation_energy_eV_per_atom": -1.957, "band_gap_eV": 0.78, "least_direct_gap_eV": 0.78, "magnetic_order": "antiferromagnetic", "net_spin_moment_μB_per_formula_unit": 0.0, "largest_atomic_spin_moment_μB": 0.63}, "measured": ["Measured at an unlisted temperature: a = 11.484 Å and c = 5.620 Å (Martinez-Ripoll et al., Acta Crystallographica B, 1971; COD 9013890). The relaxed volume is 5.7% larger. In the measured cell, the relaxed fractional coordinates put every atom within 0.03 Å of its measured place."], "notes_on_the_results": {"notes": ["Relaxed CuB₂O₄: space group I-42d, 42 atoms in the primitive cell, 9.33 Å³ per atom, 3.79 g/cm³", "Neighbours: Cu1 has 4 O at 2.04 Å [CuO₄ square]. Cu2 has 4 O (1 at 1.94, 1 at 1.95 and 2 at 2.04 Å) [CuO₄ square]. B1 and B2 have 4 O at 1.46 to 1.50 Å. O1, O2, O3 and O4 have 2 B at 1.46 to 1.50 Å (114 to 124° apart) and 1 Cu at 1.94 to 2.04 Å. The shortest Cu–Cu distance is 3.75 Å.", "Formation energy: −1.957 eV per atom, from fcc Cu (space group Fm-3m), α-rhombohedral B (space group R-3m) and O₂ molecules.", "Magnetism: undecided, since the lowest states are too close to rank with confidence. One has a net moment of 0.7 μB per formula unit, and the results here are for another, which is antiferromagnetic, with no net moment. Spins are opposed in half of the Cu1–Cu2 pairs at 3.75 Å and in all of the Cu2–Cu2 pairs at 4.57 Å. The spins form alternating (110) layers, 1.4 Å apart. The moments within atomic spheres, whose radii are about 0.4 of each atom's shortest bond and so grow with it, are Cu1 ±0.59, Cu2 ±0.63, O1 ±0.05, O2 ±0.05, O3 ±0.06, O4 ±0.08 μB.", "This is the lowest state found from 16 collinear starts. On the structure relaxed from parallel spins, rougher runs with fewer k-points give the states these energies in meV per Cu, by the share of pairs that are opposed: this order (half of Cu1–Cu2 at 3.75 Å, all of Cu2–Cu2 at 4.57 Å and none at 4.87 Å), −8.0; half of Cu1–Cu2 at 3.75 Å, none of Cu2–Cu2 at 4.57 Å and none at 4.87 Å, −7.7; half of Cu1–Cu2 at 3.75 Å, half of Cu2–Cu2 at 4.57 Å and half at 4.87 Å, −7.7; parallel, 0; all of Cu1–Cu2 at 3.75 Å, none of Cu2–Cu2 at 4.57 Å and none at 4.87 Å, +1.3. With the full k-points, and relaxed only where that promised a gain, this state lies 8.0 meV per Cu below parallel spins. Relaxing this order promised next to no gain, so its structure is the one to which the parallel start relaxed. The gap depends on the order: in BLYP and on the same k-points, the other state, with a net moment of 0.7 μB per formula unit, has a gap that is 0.11 eV narrower. The list leaves out further states, from −7.5 up.", "Band gap (BLYP): 0.78 eV, direct, at the zone-boundary point k = (1, 0, 0). The conduction bands are as low at the zone-boundary point k = (0.5, 0.5, 0), to within 0.01 eV. Here k is in the reciprocal axes of the conventional cell."]}, "run_times": {"this_calculation": ["The learned potential PET-MAD, first guess at the structure, which DFT may not use (42 atoms): 10 s on 4 vCPUs (AMD EPYC).", "BLYP single point, 5 runs (42 atoms): from 20 s (45 k-points, light settings) to 34 s (45 k-points, spin-polarised, light settings) on 4 vCPUs, summing to 2.3 min.", "BLYP single point, 18 runs (spin-polarised): from 8 s (42 atoms, 45 k-points, light settings) to 1.9 min (42 atoms, 160 k-points) on 16 vCPUs, summing to 10 min.", "BLYP relaxation (42 atoms, 45 k-points, spin-polarised, 6 steps): 25 s on 16 vCPUs (AMD EPYC).", "BLYP single point with band energies, 2 runs (42 atoms, 160 k-points, spin-polarised): 56 s (bands at 21 k-points) and 1.9 min (bands at 110 k-points) on 16 vCPUs.", "Together these used 3.8 vCPU-hours."]}}